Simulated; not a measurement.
{"formula": "ZnPdF6", "space_group": "R-3", "property": "surface energy and band edges", "of": {"face": "(1 0 -1 1)", "termination": "half a plane of Zn, with F at 0.45 Å beneath it as cut"}, "method": {"name": "r²SCAN on a slab, with HSE06 for the band edges that are marked so", "program": "dft", "known_error": "In our tests on ten faces, ionisation energies were on average 0.4 eV off in HSE06 and 0.8 in r²SCAN, and up to 1.1 and 1.7 too low (MgO), and seven faces' affinities 0.3 and 0.4 eV off on average, and up to 0.9 and 1.2; the surface energy is untested."}, "notes": ["The band edges are the crystal's own, and leave out the face's states in the gap.", "The cut leaves half of one plane on each side, and a face that ends in a whole plane can have very different values.", "The cut breaks 12.7 Zn–F (2.01 Å) bonds per nm², for the two new faces together.", "The slab is bare and stoichiometric. A learned potential (PET-OMat) chose its cut and starting positions, from which r²SCAN relaxed it, with its middle held. A reconstruction may have been missed.", "The remaining notes are on the crystal's structure and ground state.", "In our tests on compounds of Rh, Ir, Pd, Pt or Au with oxygen or a halogen, the gap in r²SCAN was typically 30 to 50% narrower than HSE06's, which may itself be too wide."], "caution": "Some of these results are doubtful; see the notes after them.", "values": {"surface_energy_J_per_m2": 0.72, "ionisation_energy_eV": 9.88, "electron_affinity_eV": 7.72, "ionisation_energy_hse06_eV": 11.27, "electron_affinity_hse06_eV": 7.41, "gap_at_face_eV": 1.28, "filled_surface_states_above_valence_top_eV": 0.88, "tensile_surface_stress_averaged_over_directions_N_per_m": -1.1, "outer_atoms_move_out_from_slab_middle_A": {"Zn": -1.49}}, "structure": {"cell": {"a": 4.954, "c": 13.646}, "sites": [["Zn", "3a", 0, 0, 0], ["Pd", "3b", 0, 0, 0.5], ["F", "18f", 0.0102, 0.3594, 0.2485]], "relaxed_in": "r²SCAN", "starting_structure": "a measured one from the Crystallography Open Database", "slab": {"atoms": 80, "thickness_A": 20.5, "surface_cell": {"a": 4.95, "b": 9.54, "gamma": 90.0}}}, "ground_state": {"method": "r²SCAN", "program": "dft", "energy_above_hull_meV_per_atom": 0, "magnetic_order": "none"}, "notes_on_the_results": {"notes": ["Relaxing forms new Zn–F bonds of 2.03 Å in place of severed ones.", "It moves Zn atoms by up to 1.6 Å, so the values are of a face that has rearranged, and may no longer end as it was cut."]}, "run_times": {"this_property": ["The learned potential PET-OMat, first guess at the structure, which DFT may not use (8 atoms): 12 s on 4 vCPUs (AMD EPYC).", "The learned potential PET-OMat, screening and relaxations of candidate slabs, 3 runs (at most 128 atoms): from 79 s (1 face) to 10 min (14 faces) on 16 vCPUs (AMD EPYC), summing to 13 min.", "r²SCAN relaxation in a fixed cell, 6 runs (cell with vacuum): from 12 s (24 atoms, 12 k-points, 6 steps) to 42 s (80 atoms, 8 k-points, 5 steps) on 16 vCPUs (AMD EPYC), summing to 2.9 min.", "r²SCAN single point, 8 runs (cell with vacuum): from 9 s (24 atoms, 20 k-points) to 36 s (80 atoms, 15 k-points) on 16 vCPUs (AMD EPYC), summing to 2.7 min.", "r²SCAN single point, 4 runs: from 7 s (8 atoms, 140 k-points) to 15 s (16 atoms, 90 k-points) on 4 vCPUs (AMD EPYC), summing to 51 s.", "r²SCAN single point with band energies, 3 runs (cell with vacuum): from 33 s (40 atoms, 20 k-points, bands at 38 k-points) to 82 s (80 atoms, 15 k-points, bands at 29 k-points) on 16 vCPUs (AMD EPYC), summing to 3.2 min.", "r²SCAN single point with band energies, 2 runs (8 atoms, bands at 1 k-point): 6 s (100 k-points) and 6 s (81 k-points) on 4 vCPUs (AMD EPYC).", "HSE06 single point with band energies (8 atoms, 100 k-points, bands at 1 k-point): 10 s on 16 vCPUs (AMD EPYC).", "HSE06 single point, 3 runs (cell with vacuum): from 2.3 min (24 atoms, 9 k-points) to 16 min (48 atoms, 6 k-points) on 16 vCPUs (AMD EPYC), summing to 29 min.", "Together these used 14 vCPU-hours.", "These runs were for 3 cuts of its faces together."]}}